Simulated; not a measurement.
{"formula": "Li2Tl2USe4", "space_group": "C2/m", "property": "Bader charges", "method": {"name": "r²SCAN+rVV10, with Bader's analysis of the density", "program": "our DFT code", "known_error": "In our tests on over 100 crystals, our DFT code's and VASP's mean charges of an element differed by 0.01 e in the median, and by about 0.3 e at most, in perchlorates, where our DFT code's match a calculation with all the electrons."}, "notes": ["Sites are numbered by element in the order of the structure's list, and are given only where an element's atoms differ by 0.05 e or more.", "A Bader charge is not an oxidation state: in a salt it's usually smaller, and in an alloy it also counts how the atoms share the space.", "Our own script averages the atoms' charges, and gives any maximum of the density on a bond between two like atoms of a non-metal or metalloid to those atoms.", "The values leave out spin–orbit coupling.", "The remaining notes are on the crystal's structure and ground state.", "A partly filled 5f shell has several states in r²SCAN, and a calculation can end in one that is up to 0.1 eV per atom above the lowest, with another gap and another ranking of the magnetic orders.", "The ground state's moments on uranium are the spins alone, without the orbital moments that spin–orbit coupling brings. The real moments on uranium, and their order, may be quite different, or they may vanish.", "r²SCAN puts the filled 5f levels of uranium too high and the empty ones too low, so the real gap may be much wider than r²SCAN's.", "r²SCAN+rVV10 can choose the wrong magnetic order, or give one to a crystal that really has none."], "caution": "The crystal's structure or ground state is in some doubt; see the notes after the results.", "structure": {"cell": {"a": 14.113, "b": 4.283, "c": 9.568, "beta": 126.77}, "sites": [["Li", "4i", 0.3064, 0, 0.6319], ["Tl", "4i", 0.3856, 0, 0.2835], ["U", "2a", 0, 0, 0], ["Se", "4i", 0.0892, 0, 0.3537], ["Se", "4i", 0.3408, 0, 0.9268]], "relaxed_in": "r²SCAN+rVV10", "starting_structure": "a calculated one, made by putting other elements into a structure from the Materials Project or the Crystallography Open Database and relaxing it with the learned potential PET-OMat"}, "values": {"mean_charges_e": {"Li": 0.87, "Tl": 0.56, "U": 1.97, "Se": -1.21}, "charges_of_unlike_sites_e": {"Se1": -1.29, "Se2": -1.12}, "mean_basin_volumes_Å3": {"Li": 3.7, "Tl": 30.3, "U": 21.0, "Se": 35.7}}, "ground_state": {"method": "r²SCAN+rVV10", "program": "our DFT code", "energy_above_hull_meV_per_atom": 0, "magnetic_order": "ferromagnetic", "kind_of_order_is_decided_in_this_method": false}, "notes_on_the_results": {"notes": ["The remaining notes are on the crystal's structure and ground state.", "The magnetic order is undecided, since the lowest states are too close to rank with confidence.", "The gap depends on the order: in r²SCAN+rVV10 and on the same k-points, another state, with opposed spins and no net moment, has a gap that is 0.07 eV wider."]}, "run_times": {"this_property": ["Our DFT code, r²SCAN+rVV10 single point with Bader charges (9 atoms, 192 k-points, spin-polarised): 2.8 min on 16 vCPUs (Intel Xeon)."]}}